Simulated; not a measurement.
{"formula": "NbFeRhPt", "space_group": "Pmmm", "property": "plasma frequency and Fermi velocity", "method": {"name": "r²SCAN", "program": "The DFT code and BoltzTraP2 26.3.1", "known_error": "In our tests on 28 metals, its plasma frequencies missed the measured ones by 13% in the median and were mostly too high, most of all in the magnets Fe and FeSn, at 1.7 and 2.6 times the measured."}, "notes": ["BoltzTraP2 interpolated the bands from 559 irreducible k-points. The sums over the Fermi surface are at 300 K, without spin–orbit coupling. The plasma frequency is Drude's, unscreened. All electrons are taken to have one mean free path λ, which isn't calculated. Correlations that make electrons heavier are left out.", "These are the figures of the magnetic order that is given, and can change much with that order.", "The remaining notes are on the crystal's structure and ground state.", "r²SCAN puts the magnetic metals Cr, Fe and Co too low in energy beside many of their compounds, so one that has been made can seem unstable, most of all where that element is among its competing phases.", "r²SCAN can give a metal moments that are too large, or that the real one lacks, and can choose the wrong order."], "structure": {"cell": {"a": 3.825, "b": 3.836, "c": 3.955}, "sites": [["Nb", "1a", 0, 0, 0], ["Fe", "1d", 0.5, 0, 0.5], ["Rh", "1f", 0.5, 0.5, 0], ["Pt", "1g", 0, 0.5, 0.5]], "relaxed_in": "r²SCAN", "starting_structure": "a calculated one from the Alexandria database"}, "values": {"plasma_frequency_eV": 4.4, "rms_fermi_velocity_1e5_m_per_s": 5.61, "resistivity_times_mean_free_path_1e-16_ohm_m2": 15.7, "lowest_plasma_frequency_eV": 4.27, "highest_plasma_frequency_eV": 4.5, "resistivity_times_mean_free_path_along_best_axis_1e-16_ohm_m2": 14.2, "resistivity_times_mean_free_path_along_worst_axis_1e-16_ohm_m2": 18.2, "spin_polarisation_of_current_percent": -53}, "ground_state": {"method": "r²SCAN", "program": "dft", "energy_above_hull_meV_per_atom": 27, "magnetic_order": "ferrimagnetic"}, "notes_on_the_results": {"notes": ["The plasma frequency is 4.50 eV along c, 4.43 along a and 4.27 along b, with a root mean square of 4.40.", "The resistivity times λ is 14.2 × 10⁻¹⁶ Ω m² along c, 15.1 along a and 18.2 along b, with a harmonic mean of 15.7.", "The mean plasma frequency is 2.13 eV for the majority spin and 3.85 eV for the minority spin, which add in squares. In these sums the two spins have 0.05 and 0.29 states per eV and atom, with root-mean-square velocities of 7.06 and 5.32 × 10⁵ m/s. With one relaxation time, the current's spin polarisation is 53%, in favour of the minority spin."]}, "run_times": {"this_property": ["r²SCAN single point with band energies, 3 runs (4 atoms, 3,456 k-points, spin-polarised): from 16 s (bands at 320 k-points) to 18 s (bands at 559 k-points) on 16 vCPUs (AMD EPYC), summing to 51 s.", "BoltzTraP2, band interpolation and Boltzmann transport, 2 runs (4 atoms, 12 bands): 27 s (559 irreducible k-points) and 33 s (219 irreducible k-points) on 4 vCPUs (Intel Xeon).", "Together these used 18 vCPU-minutes."]}}